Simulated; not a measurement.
{"formula": "Mo2RhB2", "space_group": "Immm", "property": "Bader charges", "method": {"name": "r²SCAN, with Bader's analysis of the density", "program": "our DFT code", "known_error": "In our tests on over 100 crystals, our DFT code's and VASP's mean charges of an element differed by 0.01 e in the median, and by about 0.3 e at most, in perchlorates, where our DFT code's match a calculation with all the electrons."}, "notes": ["A Bader charge is not an oxidation state: in a salt it's usually smaller, and in an alloy it also counts how the atoms share the space.", "Our own script averages the atoms' charges, and gives any maximum of the density on a bond between two like atoms of a non-metal or metalloid to those atoms.", "Electrons between the atoms, as in an electride, count as an atom's unless the density has a maximum there."], "values": {"mean_charges_e": {"Mo": 0.89, "Rh": -0.65, "B": -0.56}, "mean_basin_volumes_Å3": {"Mo": 12.8, "Rh": 14.3, "B": 7.9}}, "structure": {"cell": {"a": 3.207, "b": 4.738, "c": 7.311}, "sites": [["Mo", "4i", 0, 0, 0.3054], ["Rh", "2b", 0, 0.5, 0.5], ["B", "4g", 0, 0.3115, 0]], "relaxed_in": "r²SCAN", "starting_structure": "a calculated one from the Alexandria database"}, "ground_state": {"method": "r²SCAN", "program": "our DFT code", "energy_above_hull_meV_per_atom": 32, "magnetic_order": "none"}, "run_times": {"this_property": ["Our DFT code, r²SCAN single point with Bader charges (5 atoms, 1,600 k-points): 18 s on 4 vCPUs (AMD EPYC)."]}}